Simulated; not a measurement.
{"formula": "BaSe3", "space_group": "P-42_1m", "property": "surface energy and band edges", "of": {"face": "(1 0 1)", "termination": "Se, with Ba at 0.65 Å, Se at 1.27 Å and Se at 1.40 Å beneath it as cut"}, "method": {"name": "r²SCAN+rVV10 on a slab, with HSE06 for the band edges that are marked so", "program": "dft", "known_error": "In our tests on ten faces, ionisation energies were on average 0.4 eV off in HSE06 and 0.8 in r²SCAN, and up to 1.1 and 1.7 too low (MgO), and seven faces' affinities 0.3 and 0.4 eV off on average, and up to 0.9 and 1.2; the surface energy is untested."}, "notes": ["The band edges are the crystal's own, and leave out the face's states in the gap.", "The cut breaks 16.2 Ba–Se (3.35 to 3.72 Å) bonds per nm², for the two new faces together.", "The slab is bare and stoichiometric. A learned potential (PET-OMat) chose its cut and starting positions, from which r²SCAN+rVV10 relaxed it, with its middle held. A reconstruction may have been missed.", "The remaining notes are on the crystal's structure and ground state.", "The gap in r²SCAN+rVV10 is typically 20 to 30% too narrow, by our tests."], "caution": "The crystal's structure or ground state is in some doubt; see the notes after the results.", "values": {"surface_energy_J_per_m2": 0.49, "ionisation_energy_eV": 4.86, "electron_affinity_eV": 3.54, "ionisation_energy_hse06_eV": 5.18, "electron_affinity_hse06_eV": 3.27, "gap_at_face_eV": 1.21, "filled_surface_states_above_valence_top_eV": 0.11, "tensile_surface_stress_averaged_over_directions_N_per_m": 0.4, "outer_atoms_move_out_from_slab_middle_A": {"Se": 0.03}}, "structure": {"cell": {"a": 7.297, "c": 4.233}, "sites": [["Ba", "2a", 0, 0, 0], ["Se", "2c", 0, 0.5, 0.1713], ["Se", "4e", 0.1917, 0.6917, 0.4848]], "relaxed_in": "r²SCAN+rVV10", "starting_structure": "a measured one from the Crystallography Open Database", "slab": {"atoms": 40, "thickness_A": 18.3, "surface_cell": {"a": 7.3, "b": 8.44, "gamma": 90.0}}}, "ground_state": {"method": "r²SCAN+rVV10", "program": "dft", "energy_above_hull_meV_per_atom": 0, "magnetic_order": "none"}, "notes_on_the_results": {"notes": ["The remaining notes are on the crystal's structure and ground state.", "Learned potentials relaxed some other structures of this formula and put them higher, and DFT didn't calculate them, so one may still be lower."]}, "run_times": {"this_property": ["The learned potential PET-OMat, first guess at the structure, which DFT may not use (8 atoms): 10 s on 4 vCPUs (AMD EPYC).", "The learned potential PET-OMat, screening and relaxations of candidate slabs, 4 runs (at most 128 atoms): from 24 s (1 face) to 4.2 min (12 faces) on 16 vCPUs (AMD EPYC), summing to 6.2 min.", "r²SCAN+rVV10 relaxation in a fixed cell, 8 runs (cell with vacuum): from 18 s (16 atoms, 12 k-points, 5 steps) to 41 s (40 atoms, 6 k-points, 6 steps) on 16 vCPUs (AMD EPYC), summing to 4.0 min.", "r²SCAN+rVV10 single point, 10 runs: from 13 s (8 atoms, 60 k-points) to 47 s (24 atoms, 16 k-points, cell with vacuum) on 4 vCPUs (AMD EPYC), summing to 5.0 min.", "r²SCAN+rVV10 single point, 5 runs (cell with vacuum): from 15 s (24 atoms, 15 k-points) to 34 s (40 atoms, 16 k-points) on 16 vCPUs (AMD EPYC), summing to 2.0 min.", "r²SCAN+rVV10 single point with band energies, 4 runs (cell with vacuum): from 31 s (40 atoms, 16 k-points, bands at 10 k-points) to 1.7 min (40 atoms, 9 k-points, bands at 16 k-points) on 16 vCPUs (AMD EPYC), summing to 4.1 min.", "r²SCAN+rVV10 single point with band energies, 2 runs (8 atoms, bands at 1 k-point): 10 s (45 k-points) and 12 s (64 k-points) on 4 vCPUs (AMD EPYC).", "HSE06 single point with band energies (8 atoms, 64 k-points, bands at 1 k-point): 35 s on 16 vCPUs (AMD EPYC).", "HSE06 single point, 4 runs (cell with vacuum): from 3.3 min (16 atoms, 6 k-points) to 15 min (24 atoms, 4 k-points) on 16 vCPUs (AMD EPYC), summing to 29 min.", "Together these used 13 vCPU-hours.", "These runs were for 4 cuts of its faces together."]}}